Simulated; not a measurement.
{"formula": "Mn2Mo3O8", "space_group": "P6_3mc", "property": "relaxed structure and ground state", "method": {"name": "r²SCAN", "program": "dft", "in_general": "The crystal is relaxed with density functional theory in a plane-wave PAW code, using r²SCAN, a meta-GGA functional, with spin. DFT starts from a learned potential's guess (PET-MAD or PET-OMat) where that lies near the starting structure, and from the starting structure too where the guess goes far. A few collinear magnetic orders are tried wherever a moment survives, and the relaxation keeps the starting symmetry unless such an order lowers it. All this is at 0 K, for perfectly ordered crystals, without zero-point energy, spin–orbit coupling, a Hubbard U or long-range dispersion forces."}, "structure": {"cell": {"a": 5.782, "c": 10.231}, "sites": [["Mn", "2b", "1/3", "2/3", 0], ["Mn", "2b", "1/3", "2/3", 0.437], ["Mo", "6c", 0.1453, 0.8547, 0.702], ["O", "2a", 0, 0, 0.0634], ["O", "2b", "1/3", "2/3", 0.8036], ["O", "6c", 0.1644, 0.8356, 0.3175], ["O", "6c", 0.4882, 0.5118, 0.5911]], "relaxed_in": "r²SCAN", "starting_structure": "a measured one from the Crystallography Open Database", "before_relaxation": {"space_group": "P6_3mc", "cell": {"a": 5.8, "c": 10.242}, "sites": [["Mn", "2b", "1/3", "2/3", 0], ["Mn", "2b", "1/3", "2/3", 0.4382], ["Mo", "6c", 0.1459, 0.8541, 0.702], ["O", "2a", 0, 0, 0.0642], ["O", "2b", "1/3", "2/3", 0.8036], ["O", "6c", 0.1646, 0.8354, 0.3166], ["O", "6c", 0.4874, 0.5126, 0.5918]]}}, "values": {"volume_Å3_per_atom": 11.39, "density_g_per_cm3": 5.9, "formation_energy_eV_per_atom": -2.102, "cohesive_energy_eV_per_atom": 5.65, "band_gap_eV": 1.1, "least_direct_gap_eV": 1.17, "magnetic_order": "ferrimagnetic", "net_spin_moment_μB_per_formula_unit": 0.0, "largest_atomic_spin_moment_μB": 4.07}, "measured": ["Measured at an unlisted temperature: a = 5.800 Å and c = 10.242 Å (Abe et al., Journal of Solid State Chemistry, 2009; COD 1563739). The relaxed volume is 0.7% smaller. In the measured cell, the relaxed fractional coordinates put every atom within 0.02 Å of its measured place."], "notes_on_the_results": {"notes": ["Relaxed Mn₂Mo₃O₈: space group P6_3mc, 26 atoms in the primitive cell, 11.39 Å³ per atom, 5.90 g/cm³", "Neighbours: Mn1 has 4 O (1 at 2.01 and 3 at 2.02 Å) [MnO₄ tetrahedron, angles 100 to 118°]. Mn2 has 6 O (3 at 2.09 and 3 at 2.21 Å) [MnO₆ octahedron, angles 75 to 98°]. Mo has 6 O at 1.96 to 2.15 Å and 2 Mo at 2.52 Å [MoO₆ octahedron, angles 78 to 101°]. O1 has 3 Mo at 2.03 Å. O2 has 1 Mn at 2.01 Å and 3 Mo at 2.15 Å. O3 has 2 Mo at 1.96 Å and 1 Mn at 2.09 Å. O4 has 2 Mn at 2.02 and 2.21 Å and 2 Mo at 2.08 Å. The shortest Mn–Mo distance is 3.30 Å and Mn–Mn 3.40 Å.", "DFT ends in this structure from the starting structure. From a learned potential's guess it ends with 20 of the 26 atoms over 0.15 Å from their places here, by up to 0.50 Å for O, in a cell that is strained by up to 5%, and with other spins. That is 1453 meV higher for all 26 atoms together, though on another k-mesh.", "Formation energy: −2.102 eV per atom, from antiferromagnetic δ-Mn (space group Im-3m, lower in r²SCAN than its usual form), bcc Mo (space group Im-3m) and O₂ molecules.", "Magnetism: ferrimagnetic, with no net moment. Spins are opposed in all of the Mn1–Mn2 pairs at 3.40 Å and in all at 4.47 Å. The moments within atomic spheres, whose radii are about 0.4 of each atom's shortest bond and so grow with it, are Mn1 3.93, Mn2 −4.07, O2 0.03 μB.", "This is the lowest state found from 11 collinear starts. On the structure relaxed from parallel spins, rougher runs with fewer k-points give the states these energies in meV per Mn, by the share of pairs that are opposed: this order (all of Mn1–Mn2 at 3.40 Å, all at 4.46 Å and none of Mn1–Mn1 at 6.11 Å), −18.7; all of Mn1–Mn2 at 3.40 Å, none at 4.46 Å and all of Mn1–Mn1 at 6.11 Å, −17.3; 2/3 of Mn1–Mn2 at 3.40 Å, all at 4.46 Å and 1/3 of Mn1–Mn1 at 6.11 Å, −14.8; parallel, 0. With each relaxed and with the full k-points, this state lies 19.7 meV per Mn below parallel spins. The list leaves out further states, from −14.4 up.", "Band gap (r²SCAN): 1.10 eV, from the top of the valence bands at M in the spin of the negative moments to the bottom of the conduction bands at a point near k = (0.44, 0, 0) in the other. At their nearest, the two edges' k-points lie 0.08 Å⁻¹ apart. The least direct gap within one spin is 1.17 eV, at M. Here k is in the reciprocal axes of the conventional cell."]}, "run_times": {"this_calculation": ["r²SCAN single point, 24 runs (26 atoms, spin-polarised): from 10 s (32 k-points, light settings) to 31 s (48 k-points) on 4 vCPUs (AMD EPYC), summing to 7.8 min.", "r²SCAN single point, 34 runs (spin-polarised): from 9 s (26 atoms, 75 k-points, light settings) to 58 s (52 atoms, 54 k-points, light settings) on 16 vCPUs, summing to 16 min.", "r²SCAN relaxation, 11 runs (spin-polarised): from 12 s (26 atoms, 48 k-points, 7 steps) to 1.9 min (52 atoms, 45 k-points, 13 steps) on 16 vCPUs, summing to 9.2 min.", "r²SCAN single point with band energies, 3 runs (26 atoms, 196 k-points, spin-polarised): from 25 s (bands at 10 k-points) to 37 s (bands at 17 k-points) on 16 vCPUs (AMD EPYC), summing to 93 s.", "Together these used 7.6 vCPU-hours."]}}